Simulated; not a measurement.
{"formula": "CaPaNb2O8", "space_group": "I-4", "property": "orbital make-up of the electronic states", "method": {"name": "r²SCAN, with Löwdin's projections of the states", "program": "our DFT code", "known_error": "In our tests on 61 crystals, our DFT code and VASP agreed within 0.05 eV on a centre and 1 point on a share nine times in ten, but another choice of orbitals often changes a share by 10 to 60% of itself, and typically moves a centre by 0.1 eV, or by 0.3 for an early metal's d and 0.7 for a metal's p."}, "notes": ["Our DFT code projects the states on free atoms' orbitals, made orthogonal by Löwdin's method, and our own script averages over energy, so counts and shares are approximate.", "A shell's centre is the mean energy of the middle 80% of its filled states, over all its element's atoms, and its marks are the means around their 10% and 90% points. Its count includes its share of the bonds, so a formally empty shell has one too.", "What a shell has below the lowest energy that is counted, as in the 2s bands of N, O and F, is left out, so its count can be short.", "Energies are from the valence-band top, and states are counted down to −12 eV. A shell may have gaps between its marks, so its centre is a mean and needn't be a level. Weight in a distant band can pull a mark far out, and the centre too.", "In reality the 5f states of Pa are much changed by spin–orbit coupling and by correlation, which are left out, so their figures are only a rough guide.", "The shares of the highest filled and the lowest empty state are means over any states that are degenerate with them. Those within 0.3 eV can differ, since a flatter band nearby can outweigh that state.", "The rest of the states lies in shells that aren't named, such as most elements' outer s, or in no orbital, as between the atoms. Most metals' empty p shells aren't projected on, so their neighbours' counts and shares take in part of that weight.", "The empty d shell of Ca is projected on for the shares, and not for the counts.", "The d shells of Ca and Pa are wide enough to take in part of the neighbours' states, so their weight in the filled states can be too high.", "The remaining notes are on the crystal's structure and ground state.", "Few compounds of Pa have been made, so a missing competing phase is likelier than usual.", "A partly filled 5f shell has several states in r²SCAN, and a calculation can end in one that is up to 0.1 eV per atom above the lowest, with another gap and another ranking of the magnetic orders.", "r²SCAN puts the filled 5f levels of protactinium too high and the empty ones too low, so the real gap may be much wider than r²SCAN's, as it was by 1.5 to 2 eV in our tests of three dioxides.", "The ground state's two gaps alone don't show whether spin–orbit coupling has inverted the bands.", "With spin–orbit coupling a gap in r²SCAN is usually too narrow, unless the bands are inverted, so it needn't be nearer the real one than the gap without.", "r²SCAN can choose the wrong magnetic order, or give one to a crystal that really has none."], "caution": "The crystal's structure or ground state is in some doubt; see the notes after the results.", "structure": {"cell": {"a": 5.269, "c": 11.143}, "sites": [["Ca", "2a", 0, 0, 0], ["Pa", "2c", 0, 0.5, 0.25], ["Nb", "2b", 0, 0, 0.5], ["Nb", "2d", 0, 0.5, 0.75], ["O", "8g", 0.1712, 0.2445, 0.4086], ["O", "8g", 0.179, 0.747, 0.8366]], "relaxed_in": "r²SCAN", "starting_structure": "a calculated one from the Alexandria database"}, "values": {"filled_shells": {"Pa 6d": {"electrons_per_atom": 1.4, "centre_eV": -6.9, "lower_mark_eV": -7.9, "upper_mark_eV": -5.0}, "Pa 5f": {"electrons_per_atom": 1.7, "centre_eV": -2.42, "lower_mark_eV": -6.6, "upper_mark_eV": 0.0}, "Nb 4d": {"electrons_per_atom": 2.6, "centre_eV": -6.93, "lower_mark_eV": -7.9, "upper_mark_eV": -5.4}, "O 2p": {"electrons_per_atom": 4.8, "centre_eV": -5.72, "lower_mark_eV": -7.5, "upper_mark_eV": -4.1}}, "shares_within_0.3_eV_of_the_valence_band_top_percent": {"Pa 5f": 90, "Nb 4d": 5, "O 2p": 3, "the rest": 1}, "shares_within_0.3_eV_of_the_conduction_band_bottom_percent": {"Pa 5f": 45, "Nb 4d": 42, "O 2p": 8, "Pa 6d": 2, "Ca 3d": 1, "the rest": 2}, "shares_of_the_highest_filled_state_percent": {"Pa 5f": 92, "O 2p": 4, "Nb 4d": 3, "the rest": 1}, "shares_of_the_lowest_empty_state_percent": {"Nb 4d": 49, "Pa 5f": 34, "O 2p": 10, "Pa 6d": 3, "Ca 3d": 1, "the rest": 3}}, "ground_state": {"method": "r²SCAN", "program": "our DFT code", "energy_above_hull_meV_per_atom": 41, "magnetic_order": "antiferromagnetic"}, "notes_on_the_results": {"notes": ["The remaining notes are on the crystal's structure and ground state.", "The ground state's moments on protactinium are the spins alone, without the orbital moments that spin–orbit coupling brings. The real moments on protactinium, and their order, may be quite different, or they may vanish."]}, "run_times": {"this_property": ["Our DFT code, r²SCAN single point with density of states, 2 runs (24 atoms, 100 k-points, 648-point k-mesh for the density of states, spin-polarised): 2.1 to 2.7 min each on 16 vCPUs (Intel Xeon).", "Of these, the runs added for the analysis of the shells (methods run: r²SCAN) used 43 vCPU-minutes.", "Of these, the runs added for the analysis of the band edges (methods run: r²SCAN) used 34 vCPU-minutes.", "A calculation may also rest on runs that weren't added for it."]}}